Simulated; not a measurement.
{"formula": "RbHg2", "space_group": "Imma", "property": "surface energy and work function", "of": {"face": "(0 1 1)", "termination": "Hg, with Hg at 1.07 Å and Rb at 1.26 Å beneath it as cut"}, "method": {"name": "r²SCAN on a slab", "program": "dft", "known_error": "In our r²SCAN tests, work functions were 0.2 eV too low on average and up to 0.7 (37 faces of 16 crystals), and five elements' mean surface energies within 21% of measurement; compounds' are untested."}, "notes": ["The surface stress is rough: in our test on one face of a metal, it went from 0.8 to 1.9 N/m with the mesh and the thickness.", "The cut breaks 17.9 Rb–Hg (3.70 to 3.95 Å), 9.0 Hg–Hg (3.13 to 3.22 Å) and 3.0 Rb–Rb (4.30 Å) bonds per nm², for the two new faces together.", "The slab is bare and stoichiometric. A learned potential (PET-OMat) chose its cut and starting positions, from which r²SCAN relaxed it. A reconstruction may have been missed, and no other thickness was tried.", "The values leave out spin–orbit coupling."], "caution": "Some of these results are doubtful; see the notes after them.", "structure": {"cell": {"a": 5.357, "b": 8.371, "c": 9.297}, "sites": [["Rb", "4e", 0, 0.25, 0.0537], ["Hg", "8h", 0, 0.0629, 0.6637]], "relaxed_in": "r²SCAN", "starting_structure": "a calculated one from the Materials Project", "slab": {"atoms": 18, "thickness_A": 18.7, "surface_cell": {"a": 5.36, "b": 6.8, "gamma": 66.8}}}, "values": {"surface_energy_J_per_m2": 0.28, "work_function_eV": 2.67, "tensile_surface_stress_averaged_over_directions_N_per_m": 0.0, "outer_atoms_move_out_from_slab_middle_A": {"Hg": -0.37}}, "ground_state": {"method": "r²SCAN", "program": "dft", "energy_above_hull_meV_per_atom": 0, "magnetic_order": "none"}, "notes_on_the_results": {"notes": ["The atoms of so soft a crystal can stay where the learned potential left them, with forces under the limit, so the outer atoms' moves are unsure.", "Another cut of this face gives 0.17 J/m².", "The remaining notes are on the crystal's structure and ground state.", "Learned potentials relaxed some other structures of this formula and put them higher, and DFT didn't calculate them, so one may still be lower."]}, "run_times": {"this_property": ["The learned potential PET-OMat, first guess at the structure, which DFT may not use (6 atoms): 10 s on 4 vCPUs (AMD EPYC).", "The learned potential PET-OMat, screening and relaxations of candidate slabs, 3 runs (at most 112 atoms): from 28 s (1 face) to 2.4 min (12 faces) on 16 vCPUs, summing to 3.5 min.", "r²SCAN relaxation in a fixed cell, 6 runs (18 atoms, cell with vacuum): from 21 s (35 k-points, 4 steps) to 40 s (49 k-points, 7 steps) on 16 vCPUs (AMD EPYC), summing to 2.8 min.", "r²SCAN single point, 8 runs: from 12 s (6 atoms, 11×11×11 k-mesh) to 31 s (18 atoms, 121 k-points, cell with vacuum) on 16 vCPUs (AMD EPYC), summing to 3.1 min.", "r²SCAN single point (6 atoms, 896 k-points): 65 s on 4 vCPUs (Intel Xeon).", "Together these used 2.6 vCPU-hours.", "These runs were for 6 cuts of its faces together."]}}